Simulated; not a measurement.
{"kind": "a ferroelectric domain wall's energy and its barrier to moving", "material": "ZnS", "phase": "wurtzite (P6₃mc), whose non-polar parent has flat hexagonal layers. That phase is assumed, and needn't be the stable one, nor switch in practice", "condition": "a bulk crystal strained across its polar axis, by −4% in both directions, with c relaxed, as in a film", "wall": "180° wall on (10-10), the zigzag inversion boundary IDB*", "method": "Plane-wave PAW DFT at 0 K, with no applied field and no zero-point energy, in our DFT code, whose builds are named with the runs below. The main method is r²SCAN+rVV10, on whose forces the structures were relaxed. The periodic cell has 36 sites and two walls, and is 28 Å long. Its first two vectors are the single domain's, and its third was free, under that domain's own stress, so that the energies are enthalpies. The two domains were joined at a plane and relaxed, from 3 starts. The learned potential PET-MAD then relaxed 15 shaken or shifted copies of one wall, and found no other low form that passed our tests. The step is a climbing elastic band of 7 images, on which one wall moves by 3.15 Å to its next like place, everywhere at once. PET-MAD relaxed 4 starting paths, and DFT 1 of them, with steps that the potential proposed. All that was done again in r²SCAN and PBEsol, each from its own relaxed crystal. The values in LDA and HSE06 are single points on the main method's structures, stretched to each one's own lattice, which tend to agree better than separate relaxations would. Our DFT code's energies are on a 3×5×1 k-mesh through Γ, where the relaxations had it shifted, at a cutoff of 360 eV (300 in HSE06). Its search for lower electronic states was on for each of those points, which were closed shells, without spin. A real wall moves far more easily, by small nuclei and with the help of heat.", "numerical_checks": "In a few early wurtzites and PbTiO₃, VASP's wall energies and barriers on the same structures lay within 3% of these. In 19 walls a search three times as wide changed no energy by over 0.1%, and lowered no barrier by over 3.4 mJ/m² (7%). In short cells of 17 wurtzites and PbTiO₃ the RPA's wall energies lay 3 to 14% over r²SCAN's, and its barriers within 9%. In AgI, CuI and CuBr its energies were 25 to 290% higher, and its barriers up to 41%. In nine fluorites its energies lay within 3%, but for the Pbca wall's, which were about 10 mJ/m² (35 to 71%) lower, and its barriers were up to 54% higher. In longer cells GaN's values moved by under 1%, and the energy and barrier of PbTiO₃'s 90° wall by 1.5 and 11%.", "series": ["The 180° wall on (10-10), the zigzag inversion boundary IDB*, in bulk ZnS that is strained across its polar axis, changing the biaxial strain"], "lab_check": "No measured barrier or binding energy was found, nor any directly measured wall energy, so those are unchecked. The main method met five of six marks on walls' structure and gap, which were set beforehand. At GaN's (10-10) wall one domain's Ga layers lie 7.5 pm along c from the other's N layers, against a measured 8 ± 1 (7% less), and the wall expands by 4.7 pm, against 0 ± 4, which is the miss (1.7% of the planes' spacing; Labat et al., doi:10.1021/acsnano.5b03857). That plane is lower than (11-20), as is seen. The gap there is unchanged within 0.4%, where luminescence suggests a fall of 0.55% (arXiv:1607.04036). That met its mark only barely, so small changes of a gap shouldn't be trusted. In GaN with 31% Sc, the steps between facing columns are 2% larger for the metals, and 15% smaller for N, than those imaged in a film that its authors modelled at that share (arXiv:2312.08645).", "wall_energy_mJ_per_m2": {"r²SCAN+rVV10": 227.9, "r²SCAN": 206.8, "PBEsol": 206.1, "LDA": 235.3, "HSE06": 184.3}, "barrier_to_one_step_mJ_per_m2": {"r²SCAN+rVV10": 350.5, "r²SCAN": 338.9, "PBEsol": 357.0, "LDA": 388.3, "HSE06": 325.2}, "agreement": "The methods agree on the sign of the wall's energy, and span 22% of the largest value. The methods agree on the sign of the barrier, and span 16% of the largest value.", "frame": "The wall lies in the xy plane, with the domain A above it and B below, and a step moves it upwards, so that B grows. From the non-polar parent, A's cations are shifted against its anions towards +x, and B's towards −x, and at a 90° wall both towards +z as well. A row is a line of atoms along x.", "in_r²SCAN+rVV10": {"single_domain": {"lattice_Å": {"a": 3.64, "c": 6.385}, "tensile_stress_GPa": {"a": -7.2, "c": 0.0}, "change_of_polarisation_as_the_wall_passes_by_Berry_phases_µC_per_cm2": 144.7}, "expansion_across_the_wall_pm": 7, "offset_of_A's_cation_lattice_from_B's_along_x_and_y_pm": [120, 0], "rows_across_the_wall": {"columns": "element, height above the wall (Å), shift along x (Å) from the middle of its three anions in the basal plane and the two along c", "rows": ["Zn -5.3 -0.887", "Zn -4.2 -0.898", "Zn -2.1 -0.887", "Zn -1.1 -0.772", "Zn 1.1 0.772", "Zn 2.1 0.886", "Zn 4.2 0.899", "Zn 5.3 0.887", "Zn 7.4 0.890"]}, "bonds_and_charges": {"about": "An ion's neighbours are the counter-ions within 1.27 times the mean of its three shortest bonds.", "in_a_domain": {"Zn": {"ions_by_number_of_neighbours": {"4": 2}, "shortest_mean_longest_bond_Å": [2.281, 2.287, 2.303], "least_and_most_Bader_charge": [0.96, 0.96]}, "S": {"least_and_most_Bader_charge": [-0.96, -0.96]}}, "within_2.9_Å_of_the_wall": {"Zn": {"ions_by_number_of_neighbours": {"4": 4}, "shortest_mean_longest_bond_Å": [2.255, 2.278, 2.324], "least_and_most_Bader_charge": [0.96, 0.97]}, "S": {"least_and_most_Bader_charge": [-0.98, -0.96]}}, "the_same_at_the_top_of_the_step": {"Zn": {"ions_by_number_of_neighbours": {"3": 1, "4": 2}, "shortest_mean_longest_bond_Å": [2.209, 2.258, 2.368], "least_and_most_Bader_charge": [0.96, 0.97]}, "S": {"least_and_most_Bader_charge": [-1.02, -0.95]}}}, "step": {"wall's_area_in_the_cell_Å2": 23.2, "images'_energies_meV": [0, 79, 370, 508, 382, 508, 372, 80, 0], "share_of_the_step's_dipole_by_formal_charges": [0.0, 0.04, 0.17, 0.31, 0.5, 0.69, 0.83, 0.96, 1.0], "furthest_move": "Zn, by 1.16 Å", "order": "The cell's 2 moving rows go one after another.", "field_that_would_tilt_every_image_below_the_start_to_first_order_MV_per_cm": 33.0}}, "in_r²SCAN": {"lattice_Å": {"a": 3.655, "c": 6.401}, "tensile_stress_GPa": {"a": -7.1, "c": 0.0}, "change_of_polarisation_as_the_wall_passes_by_Berry_phases_µC_per_cm2": 142.8}, "in_PBEsol": {"lattice_Å": {"a": 3.631, "c": 6.369}, "tensile_stress_GPa": {"a": -7.0, "c": 0.0}, "change_of_polarisation_as_the_wall_passes_by_Berry_phases_µC_per_cm2": 144.9}, "band_edges": {"about": "On the k-mesh, with the potentials lined up in the middles of the domains.", "r²SCAN+rVV10": {"gap_of_a_single_domain_eV": 2.671, "gap_of_the_cell_with_walls_eV": 2.745, "shifts_of_its_valence_and_conduction_edges_eV": [0.0, 0.08]}, "HSE06": {"gap_of_a_single_domain_eV": 3.282, "gap_of_the_cell_with_walls_eV": 3.362, "shifts_of_its_valence_and_conduction_edges_eV": [-0.01, 0.07]}}, "structure_in_r²SCAN+rVV10": {"about": "The atoms within 5.5 Å of the plane where the domains were joined, in Å.", "cell": [[6.385, 0.0, 0.0], [0.0, 3.64, 0.0], [0.0, 1.82, 28.502]], "atoms": ["Zn -0.615 1.820 -5.264", "S 3.466 1.820 -5.293", "Zn 2.570 0.000 -4.249", "S 0.271 0.000 -4.212", "Zn -0.611 0.000 -2.097", "S 3.486 0.000 -2.152", "Zn 2.582 1.820 -1.174", "S 0.260 1.820 -1.084", "Zn 0.573 1.820 1.188", "S 2.895 1.820 1.098", "Zn 3.765 3.640 2.113", "S -0.332 3.640 2.165", "Zn 0.585 3.640 4.262", "S 2.884 3.640 4.228", "Zn 3.770 1.820 5.281", "S -0.311 1.820 5.304"]}, "run_times": ["r²SCAN+rVV10 relaxation of the unit cell in our DFT code, with starts or steps proposed by the learned potential PET-MAD, and its Berry phases, 2 runs (4 atoms): 22 to 26 s each on 8 vCPUs (AMD EPYC).", "r²SCAN+rVV10 relaxations and elastic bands of a clean wall in our DFT code, with starts or steps proposed by the learned potential PET-MAD (36 atoms): 153 s on 16 vCPUs (AMD EPYC).", "r²SCAN+rVV10 single points in our DFT code, with a search for lower electronic states (36 atoms): 21 s on 16 vCPUs (AMD EPYC).", "LDA relaxation of the unit cell in our DFT code, with starts or steps proposed by the learned potential PET-MAD, and its Berry phases, 2 runs (4 atoms): 22 to 36 s each on 8 vCPUs (AMD EPYC).", "LDA single points in our DFT code, with a search for lower electronic states (36 atoms): 22 s on 16 vCPUs (Intel Xeon).", "HSE06 relaxation of the unit cell in our DFT code, with starts or steps proposed by the learned potential PET-MAD, 2 runs (4 atoms): 25 to 38 s each on 8 vCPUs (AMD EPYC).", "HSE06 single points in our DFT code, with a search for lower electronic states (36 atoms): 16 s on one H200.", "r²SCAN relaxation of the unit cell in our DFT code, with starts or steps proposed by the learned potential PET-MAD, and its Berry phases, 2 runs (4 atoms): 24 to 26 s each on 8 vCPUs (AMD EPYC).", "r²SCAN relaxations and elastic bands of a clean wall in our DFT code, with starts or steps proposed by the learned potential PET-MAD (36 atoms): 264 s on 16 vCPUs (Intel Xeon).", "r²SCAN single points in our DFT code, with a search for lower electronic states (36 atoms): 14 s on 16 vCPUs (AMD EPYC).", "PBEsol relaxation of the unit cell in our DFT code, with starts or steps proposed by the learned potential PET-MAD, and its Berry phases, 2 runs (4 atoms): 18 to 19 s each on 8 vCPUs (AMD EPYC).", "PBEsol relaxations and elastic bands of a clean wall in our DFT code, with starts or steps proposed by the learned potential PET-MAD (36 atoms): 150 s on 16 vCPUs (AMD EPYC).", "PBEsol single points in our DFT code, with a search for lower electronic states (36 atoms): 16 s on 16 vCPUs (AMD EPYC)."]}